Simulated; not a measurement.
{"formula": "Nb4AuC2Se", "space_group": "P-6m2", "property": "Mössbauer parameters", "of": {"nucleus": "197Au"}, "method": {"name": "r²SCAN", "program": "dft", "known_error": "Those of linear gold(I) were 11 to 38% too small, and those of square-planar gold(III) up to 1.9 mm/s off, most of all where the measured one is near zero."}, "notes": ["Spin–orbit coupling is left out, which can move the gradients at and beside Au. In our tests it moved some heavy elements' by next to nothing, and Bi's in Bi₂Se₃ by over half.", "The line was fitted to shifts from −1.47 to +2.45 mm/s, so one outside that range may be further off."], "values": {"sites": {"Au": {"isomer_shift_mm_per_s": null, "quadrupole_splitting_mm_per_s": -3.7, "Vzz_1e21_V_per_m2": -34.9, "asymmetry": 0, "Vzz_axis": "along c"}}}, "structure": {"cell": {"a": 3.288, "c": 12.697}, "sites": [["Nb", "2g", 0, 0, 0.3487], ["Nb", "2h", "1/3", "2/3", 0.1724], ["Au", "1a", 0, 0, 0], ["C", "2i", "2/3", "1/3", 0.2576], ["Se", "1d", "1/3", "2/3", 0.5]], "relaxed_in": "r²SCAN", "starting_structure": "a calculated one from the Open Quantum Materials Database"}, "ground_state": {"method": "r²SCAN", "program": "dft", "energy_above_hull_meV_per_atom": 39, "magnetic_order": "none"}, "notes_on_the_results": {"notes": ["The parameters are for atoms at rest. Velocities are for the γ ray of 77.3 keV. The splitting has the sign of eQVzz, for the ground level's tabulated quadrupole moment Q of +547 mb (Stone, IAEA, INDC(NDS)-0833, 2021).", "At Au the isomer shift comes out as +5.15 mm/s.", "By Löwdin's projections in the DFT code, Au's d orbitals hold 9.57 electrons, and dxy + dx²−y² − (dxz + dyz)/2 − dz² is +0.08, with z along the axis of Vzz. These counts move charge from anions to cations, so they compare only between sites with like neighbours, and to about 0.03 electron. A positive imbalance makes Vzz more positive, but uneven p orbitals, which aren't counted, often outweigh it.", "The isomer shift is against a source in Pt, from the density at the nucleus by a straight line that is fitted to the measured shifts of 12 sites. It misses those by nearly a fifth of their range, so the shift isn't given as a value."]}, "run_times": {"this_property": ["r²SCAN single point with electric field gradients (8 atoms, 4,375 k-points): 1.8 min on 4 vCPUs (Intel Xeon).", "r²SCAN single point with electric field gradients on a coarser k-mesh as a check (8 atoms, 1,805 k-points): 16 s on 4 vCPUs (Intel Xeon).", "r²SCAN single point (8 atoms, 900 k-points): 24 s on 4 vCPUs (Intel Xeon).", "Together these used 9.7 vCPU-minutes."]}}